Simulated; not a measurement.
{"formula": "Zr3MnRu4", "space_group": "P4/mmm", "property": "electric field gradients and quadrupole couplings", "method": {"name": "r²SCAN", "program": "dft", "known_error": "In our tests on 74 crystals, none a known magnet or with a U, 83 quadrupole couplings lay typically 10% from the measured ones, but small ones can be far off, and in four salts with nearly degenerate d orbitals Fe's Mössbauer splittings were mostly 1.6 to 3 times too large."}, "notes": ["The gradients are for atoms at rest. Vzz is the tensor's principal value of largest size. A coupling is the size of eQVzz/h, for the isotope's tabulated quadrupole moment Q (Stone, IAEA, INDC(NDS)-0833, 2021). A site's number counts its element's sites in the structure's order.", "The gradients are those of the magnetic state, whose order, uneven filling of the orbitals or slight distortion can give a site a gradient or an asymmetry that the structure's symmetry forbids. Where it makes a site's atoms differ, the largest is given. An NQR line leaves out the hyperfine field of that order, which would split it.", "The remaining notes are on the crystal's structure and ground state.", "A non-collinear magnetic order, of which none was calculated, may be lower.", "r²SCAN can give a metal moments that are too large, or that the real one lacks, and can choose the wrong order."], "caution": "Some of these results are doubtful; see the notes after them.", "structure": {"cell": {"a": 3.234, "c": 12.61}, "sites": [["Zr", "1a", 0, 0, 0], ["Zr", "2g", 0, 0, 0.2624], ["Mn", "1b", 0, 0, 0.5], ["Ru", "2h", 0.5, 0.5, 0.1281], ["Ru", "2h", 0.5, 0.5, 0.3844]], "relaxed_in": "r²SCAN", "starting_structure": "a calculated one from the Alexandria database"}, "values": {"sites": {"Zr1": {"Vzz_1e21_V_per_m2": null}, "Zr2": {"Vzz_1e21_V_per_m2": null}, "Mn": {"Vzz_1e21_V_per_m2": 0.71, "asymmetry": 0.48, "Vzz_axis": "along c (towards a neighbouring Zr)", "isotope": "55Mn", "quadrupole_coupling_size_MHz": 5.67, "highest_NQR_line_MHz": 1.63}, "Ru1": {"Vzz_1e21_V_per_m2": 0.75, "asymmetry": 0.04, "isotope": "101Ru", "quadrupole_coupling_size_MHz": 8.31, "highest_NQR_line_MHz": 2.49}, "Ru2": {"Vzz_1e21_V_per_m2": -3.19, "asymmetry": 0.07, "isotope": "101Ru", "quadrupole_coupling_size_MHz": 35.4, "highest_NQR_line_MHz": 10.6}}}, "ground_state": {"method": "r²SCAN", "program": "dft", "energy_above_hull_meV_per_atom": 27, "magnetic_order": "antiferromagnetic"}, "notes_on_the_results": {"notes": ["In 10²¹ V/m², Vzz comes out as −0.16 (asymmetry 0.52) at Zr1 and −0.26 (asymmetry 0.73) at Zr2. That isn't given as a value, since it changes much with the k-points.", "At Mn, a coarser mesh of k-points changes the gradient by 8%.", "By Löwdin's projections, Mn's d orbitals hold 5.46 electrons, and dxy + dx²−y² − (dxz + dyz)/2 − dz² is +0.03, with z along the axis of Vzz. These counts move charge from anions to cations, so they compare only between sites with like neighbours, and to about 0.03 electron. A positive imbalance makes Vzz more positive, but uneven p orbitals, which aren't counted, often outweigh it.", "At Ru1 and Ru2, a coarser mesh of k-points may change the gradient by up to a quarter, or by 0.04 × 10²¹ V/m² where it is small."]}, "run_times": {"this_property": ["r²SCAN single point with electric field gradients, 2 runs (32 atoms, spin-polarised): 67 s (120 k-points) and 87 s (192 k-points) on 16 vCPUs (AMD EPYC).", "r²SCAN single point (32 atoms, 168 k-points, spin-polarised): 1.8 min on 16 vCPUs (AMD EPYC).", "Together these used 69 vCPU-minutes."]}}